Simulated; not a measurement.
{"material": "amorphous Si₀.₇P₀.₃O₂.₁₅ on GaN", "family": "amorphous insulators on GaN and silicon carbide", "design": {"channel": "GaN", "host": "Si", "guest": "P", "share": 0.3, "nitrogen": 0}, "what": "one cell of amorphous Si₀.₇P₀.₃O₂.₁₅", "formula": "O73P10Si24", "method": "Quenched from the melt with the learned potential PET-MAD, which also gave the vibrations, and relaxed with its cell in r²SCAN (our DFT code). The gap with vibrations is from one snapshot, so its difference from the gap at rest is noisy. A gap is at Γ. It passes over one filled level for every 20 anions, and up to as many empty ones that are spread over fewer than ten atoms. The optical permittivity is from r²SCAN in VASP.", "check_against_measurements": {"summary": "Barriers for holes were compared with 18 photoemission values from three groups, mostly of simple oxides on GaN. A change of insulator within one group's values was 0.63 eV off, against 1.03 eV for predicting no change, but among the metal oxides alone it was hardly better than predicting no change. Barriers for electrons failed the same check (1.6 eV off, no better than no change), and oxynitrides, the interface's own dipole and the other properties are unchecked.", "properties": {"barrier for holes": {"bar": "missed, with an error in a change of 0.63 eV, where 0.5 was allowed and predicting no change gives 1.03", "least_change_taken_as_resolved": "0.65 eV"}}, "failed": {"barrier for electrons": "an error in a change of 1.63 eV, against a bar of 0.50 and 1.60 for predicting no change"}}, "known_limit": "Against 12 measured cases on GaN and SiC, ten of this method's conduction edges were within about 0.8 eV, as often high as low. MgO's was about 3 eV too low, and that of an oxide of Al and Ti 1.5 eV too high. So a change in the barrier for electrons between insulators was no better than predicting none.", "caveats": ["By our own rule, a cell is partly crystallised if its cations' strongest Bragg peak is over half a perfect crystal's. Glassy ones have 0.15 to 0.4 of it, and some lie between.", "The hybrid's gaps of these glasses can miss those of real films by about 2 eV either way. Silica's is 9.9 eV against a measured 8.9 (Afanas'ev and Stesmans, 2000), and MgO's barriers on GaN are 2.3 eV for holes and 0.1 for electrons, against a measured 1.2 and 2.8 (Supardan and colleagues, 2019)."], "quench_ps": 13.8, "partly_crystallised": false, "density_g_cm3": 2.278, "optical_permittivity_zz": 2.18, "gap_ev": {"r2scan": 5.211, "hse06": 6.339, "dielectric_dependent_pbe0": 9.302, "dielectric_dependent_pbe0_with_vibrations": 8.804}, "cations": {"P": {"anions_around": 4.0, "median_bond_angstrom": 1.567}, "Si": {"anions_around": 4.083, "median_bond_angstrom": 1.623}}, "largest_force_left_ev_angstrom": 0.031, "structure_from_learned_potential": {"lattice_angstrom": [[11.626, 0.0, 0.0], [0.0, 11.626, 0.0], [0.0, 0.0, 11.626]], "sites_fractional": [["O", 0.3936, 0.9426, 0.1674], ["O", 0.3219, 0.0678, 0.9286], ["O", 0.6706, 0.8113, 0.6633], ["O", 0.5437, 0.6275, 0.6536], ["P", 0.4432, 0.6797, 0.7566], ["P", 0.9015, 0.2202, 0.6631], ["P", 0.4177, 0.1605, 0.8949], ["Si", 0.9344, 0.422, 0.535], ["Si", 0.8122, 0.5959, 0.9313], ["Si", 0.4903, 0.5309, 0.5498], ["O", 0.0152, 0.2051, 0.217], ["O", 0.0818, 0.805, 0.8526], ["O", 0.5344, 0.7489, 0.0574], ["O", 0.2808, 0.8523, 0.48], ["O", 0.8524, 0.6261, 0.0628], ["O", 0.8952, 0.7781, 0.5262], ["O", 0.1245, 0.0817, 0.3252], ["Si", 0.1584, 0.186, 0.2299], ["O", 0.9025, 0.0974, 0.3844], ["O", 0.9814, 0.7951, 0.1397], ["O", 0.6938, 0.3248, 0.3495], ["O", 0.44, 0.6728, 0.2621], ["O", 0.4296, 0.4178, 0.6003], ["Si", 0.9644, 0.1221, 0.8856], ["O", 0.6906, 0.0959, 0.0328], ["O", 0.0876, 0.083, 0.9351], ["O", 0.9821, 0.15, 0.7467], ["O", 0.4292, 0.5466, 0.0775], ["O", 0.7111, 0.8774, 0.4492], ["O", 0.0105, 0.5841, 0.2187], ["O", 0.0696, 0.8155, 0.4213], ["O", 0.8515, 0.8482, 0.3058], ["Si", 0.5023, 0.4303, 0.11], ["Si", 0.7989, 0.7645, 0.4218], ["Si", 0.4712, 0.068, 0.6667], ["O", 0.7542, 0.6075, 0.7114], ["O", 0.8689, 0.0217, 0.9121], ["O", 0.203, 0.9274, 0.0545], ["O", 0.3113, 0.7495, 0.0984], ["Si", 0.6784, 0.3738, 0.4766], ["O", 0.2091, 0.8649, 0.2537], ["Si", 0.3776, 0.8536, 0.5771], ["O", 0.9816, 0.2958, 0.5786], ["O", 0.8138, 0.1524, 0.6057], ["O", 0.0375, 0.9255, 0.6108], ["O", 0.3276, 0.4789, 0.3258], ["O", 0.9094, 0.6684, 0.8562], ["Si", 0.6077, 0.7653, 0.9407], ["P", 0.0196, 0.8195, 0.5485], ["O", 0.419, 0.2902, 0.4117], ["O", 0.7968, 0.4158, 0.5334], ["Si", 0.2015, 0.8035, 0.3783], ["P", 0.2897, 0.8763, 0.1443], ["O", 0.393, 0.5807, 0.8122], ["O", 0.9745, 0.4658, 0.409], ["Si", 0.7111, 0.3796, 0.2224], ["Si", 0.3546, 0.6095, 0.353], ["O", 0.3649, 0.7509, 0.676], ["Si", 0.631, 0.2328, 0.0143], ["O", 0.3733, 0.9703, 0.649], ["O", 0.5967, 0.4893, 0.4734], ["Si", 0.9097, 0.5358, 0.3056], ["Si", 0.4331, 0.6779, 0.1219], ["O", 0.8321, 0.449, 0.2309], ["O", 0.5012, 0.1626, 0.9975], ["O", 0.0681, 0.6385, 0.9974], ["Si", 0.4642, 0.2924, 0.5439], ["P", 0.8982, 0.8847, 0.1916], ["O", 0.5566, 0.3628, 0.0058], ["O", 0.4175, 0.1813, 0.6086], ["P", 0.0419, 0.6886, 0.872], ["O", 0.4231, 0.3394, 0.1842], ["O", 0.8222, 0.4593, 0.9148], ["O", 0.5905, 0.0197, 0.6079], ["Si", 0.9798, 0.6567, 0.1059], ["P", 0.095, 0.5827, 0.6511], ["O", 0.7081, 0.2778, 0.1298], ["P", 0.6882, 0.6813, 0.6356], ["Si", 0.2052, 0.0593, 0.0026], ["Si", 0.7564, 0.9874, 0.9894], ["O", 0.501, 0.8392, 0.5158], ["O", 0.7024, 0.2611, 0.8941], ["O", 0.4909, 0.0888, 0.8024], ["O", 0.855, 0.3226, 0.7411], ["Si", 0.8223, 0.3246, 0.878], ["O", 0.9743, 0.9941, 0.2025], ["O", 0.706, 0.6751, 0.5065], ["Si", 0.3537, 0.3459, 0.3028], ["O", 0.9228, 0.2458, 0.9388], ["O", 0.9777, 0.5213, 0.6267], ["O", 0.4115, 0.6182, 0.4794], ["O", 0.0975, 0.594, 0.7882], ["P", 0.9909, 0.0965, 0.2973], ["O", 0.6074, 0.471, 0.1962], ["O", 0.1963, 0.5279, 0.6035], ["O", 0.8041, 0.9116, 0.1053], ["O", 0.0798, 0.7119, 0.6103], ["O", 0.3674, 0.2664, 0.8508], ["O", 0.8358, 0.6455, 0.3501], ["O", 0.5161, 0.7652, 0.8281], ["Si", 0.6229, 0.8964, 0.5535], ["O", 0.6865, 0.6528, 0.9229], ["O", 0.6035, 0.2833, 0.5501], ["O", 0.2295, 0.2845, 0.2895], ["O", 0.2311, 0.6713, 0.3568], ["O", 0.2136, 0.1466, 0.1114], ["O", 0.6777, 0.8843, 0.9327]]}, "structure_after_r2scan": {"lattice_angstrom": [[11.823, -0.024, 0.01], [-0.024, 11.358, 0.107], [0.01, 0.107, 11.679]], "sites_fractional": [["O", 0.3963, 0.9489, 0.1598], ["O", 0.3191, 0.0774, 0.9292], ["O", 0.67, 0.8064, 0.6619], ["O", 0.548, 0.6187, 0.6516], ["P", 0.4495, 0.6663, 0.7576], ["P", 0.9012, 0.221, 0.6681], ["P", 0.4221, 0.162, 0.8929], ["Si", 0.9297, 0.4252, 0.536], ["Si", 0.8117, 0.6008, 0.935], ["Si", 0.4944, 0.5272, 0.5453], ["O", 0.0206, 0.2232, 0.2146], ["O", 0.076, 0.8169, 0.8482], ["O", 0.5328, 0.7515, 0.0541], ["O", 0.2804, 0.8423, 0.4847], ["O", 0.8503, 0.6369, 0.0644], ["O", 0.8974, 0.785, 0.5202], ["O", 0.1126, 0.0791, 0.3179], ["Si", 0.1582, 0.1884, 0.2299], ["O", 0.8974, 0.1179, 0.3765], ["O", 0.9802, 0.8052, 0.1455], ["O", 0.6966, 0.3181, 0.3527], ["O", 0.4449, 0.6752, 0.2613], ["O", 0.4299, 0.4124, 0.5933], ["Si", 0.9652, 0.1197, 0.889], ["O", 0.6905, 0.0934, 0.0298], ["O", 0.0881, 0.0836, 0.9371], ["O", 0.9812, 0.1482, 0.7506], ["O", 0.4296, 0.5449, 0.0807], ["O", 0.7052, 0.8749, 0.4482], ["O", 0.0055, 0.5855, 0.2172], ["O", 0.0742, 0.8048, 0.4153], ["O", 0.8518, 0.8617, 0.3094], ["Si", 0.5029, 0.4267, 0.1122], ["Si", 0.7989, 0.7678, 0.4215], ["Si", 0.4693, 0.0593, 0.6703], ["O", 0.7526, 0.6012, 0.7192], ["O", 0.8715, 0.0166, 0.9167], ["O", 0.2044, 0.9291, 0.0573], ["O", 0.3137, 0.7499, 0.1002], ["Si", 0.6796, 0.3684, 0.4781], ["O", 0.2207, 0.8683, 0.2577], ["Si", 0.3779, 0.8424, 0.5793], ["O", 0.9794, 0.2979, 0.5823], ["O", 0.8136, 0.1522, 0.6134], ["O", 0.0409, 0.942, 0.5842], ["O", 0.3414, 0.4723, 0.3264], ["O", 0.9032, 0.6808, 0.8585], ["Si", 0.6066, 0.7629, 0.9384], ["P", 0.0206, 0.8267, 0.538], ["O", 0.4283, 0.2773, 0.409], ["O", 0.7941, 0.4147, 0.5359], ["Si", 0.2062, 0.7977, 0.3784], ["P", 0.2938, 0.8793, 0.1444], ["O", 0.406, 0.5635, 0.8169], ["O", 0.9672, 0.4681, 0.4086], ["Si", 0.7088, 0.3759, 0.2253], ["Si", 0.3616, 0.6068, 0.3514], ["O", 0.3682, 0.7345, 0.6772], ["Si", 0.632, 0.233, 0.0142], ["O", 0.374, 0.9582, 0.6545], ["O", 0.5987, 0.4863, 0.4693], ["Si", 0.9041, 0.5377, 0.3034], ["Si", 0.4346, 0.679, 0.1221], ["O", 0.8265, 0.4502, 0.2303], ["O", 0.5038, 0.161, 0.9951], ["O", 0.0612, 0.6491, 0.9973], ["Si", 0.4671, 0.2845, 0.5421], ["P", 0.8923, 0.8935, 0.1916], ["O", 0.5596, 0.3653, 0.0069], ["O", 0.4163, 0.1738, 0.6094], ["P", 0.0342, 0.6987, 0.8715], ["O", 0.4243, 0.3294, 0.1819], ["O", 0.83, 0.4621, 0.9216], ["O", 0.5874, 0.0156, 0.6105], ["Si", 0.9762, 0.6652, 0.107], ["P", 0.0864, 0.5901, 0.6537], ["O", 0.7053, 0.2739, 0.1324], ["P", 0.6915, 0.6743, 0.6379], ["Si", 0.2051, 0.064, 0.0033], ["Si", 0.7559, 0.9838, 0.9878], ["O", 0.4996, 0.8336, 0.5173], ["O", 0.7044, 0.2662, 0.8959], ["O", 0.4881, 0.0793, 0.8053], ["O", 0.8579, 0.3254, 0.7455], ["Si", 0.8251, 0.3263, 0.8814], ["O", 0.9559, 0.0142, 0.1912], ["O", 0.7169, 0.6674, 0.5113], ["Si", 0.3612, 0.3359, 0.3029], ["O", 0.9222, 0.2438, 0.9424], ["O", 0.9713, 0.5292, 0.6239], ["O", 0.4162, 0.6182, 0.4773], ["O", 0.0847, 0.5988, 0.7907], ["P", 0.984, 0.1107, 0.2899], ["O", 0.6036, 0.4662, 0.2012], ["O", 0.1873, 0.5351, 0.609], ["O", 0.7969, 0.9046, 0.105], ["O", 0.0725, 0.724, 0.6168], ["O", 0.3831, 0.2726, 0.8424], ["O", 0.832, 0.6511, 0.3441], ["O", 0.5187, 0.7583, 0.825], ["Si", 0.6195, 0.8924, 0.553], ["O", 0.6842, 0.648, 0.9274], ["O", 0.6039, 0.277, 0.5526], ["O", 0.2365, 0.2768, 0.2958], ["O", 0.2377, 0.6643, 0.3525], ["O", 0.2114, 0.1523, 0.1108], ["O", 0.6784, 0.883, 0.9265]]}, "run_times": ["r²SCAN and HSE06 on the channel's crystal in our DFT code (4 atoms): 11 s on 16 vCPUs (Intel Xeon).", "melt, quench and vibrations of the glass with PET-MAD, 6 runs (107 atoms): 1,689 to 2,292 s each on 4 vCPUs (AMD EPYC).", "r²SCAN relaxation of the glass in our DFT code, 6 runs (107 atoms): 137 to 376 s each on 16 vCPUs (AMD EPYC).", "levels of the glass in our DFT code, once with HSE06 and twice with dielectric-dependent PBE0, 6 runs (107 atoms): 205 to 397 s each on 16 vCPUs (AMD EPYC, Intel Xeon).", "melt and quench of the insulator on the channel with PET-MAD, 10 runs (303 atoms): 661 to 2,036 s each on 16 vCPUs (AMD EPYC, Intel Xeon).", "r²SCAN relaxation of the stack in our DFT code, 10 runs (393 atoms): 378 to 1,848 s each on 16 vCPUs (AMD EPYC, Intel Xeon)."]}